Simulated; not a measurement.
{"formula": "CsAcMgS3", "space_group": "P2_1/m", "property": "Bader charges", "method": {"name": "r²SCAN+rVV10, with Bader's analysis of the density", "program": "our DFT code", "known_error": "In our tests on over 100 crystals, our DFT code's and VASP's mean charges of an element differed by 0.01 e in the median, and by about 0.3 e at most, in perchlorates, where our DFT code's match a calculation with all the electrons."}, "notes": ["Sites are numbered by element in the order of the structure's list, and are given only where an element's atoms differ by 0.05 e or more.", "A Bader charge is not an oxidation state: in a salt it's usually smaller, and in an alloy it also counts how the atoms share the space.", "Our own script averages the atoms' charges, and gives any maximum of the density on a bond between two like atoms of a non-metal or metalloid to those atoms.", "The values leave out spin–orbit coupling.", "The remaining notes are on the crystal's structure and ground state.", "The gap in r²SCAN+rVV10 is typically 20 to 30% too narrow, by our tests."], "values": {"mean_charges_e": {"Cs": 0.82, "Mg": 1.66, "Ac": 2.07, "S": -1.52}, "charges_of_unlike_sites_e": {"S1": -1.5, "S2": -1.4, "S3": -1.64}, "mean_basin_volumes_Å3": {"Cs": 39.2, "Mg": 6.2, "Ac": 25.5, "S": 39.3}}, "structure": {"cell": {"a": 9.622, "b": 4.382, "c": 9.945, "beta": 104.25}, "sites": [["Cs", "2e", 0.1878, 0.25, 0.2208], ["Mg", "2e", 0.0815, 0.25, 0.6038], ["Ac", "2e", 0.6607, 0.25, 0.151], ["S", "2e", 0.1276, 0.25, 0.8509], ["S", "2e", 0.5466, 0.25, 0.8485], ["S", "2e", 0.831, 0.25, 0.4672]], "relaxed_in": "r²SCAN+rVV10", "starting_structure": "a calculated one from the Alexandria database"}, "ground_state": {"method": "r²SCAN+rVV10", "program": "our DFT code", "energy_above_hull_meV_per_atom": 77, "magnetic_order": "none"}, "notes_on_the_results": {"notes": ["The basins leave out 7% of the cell, where the density is under 0.001 electrons per bohr³."]}, "run_times": {"this_property": ["Our DFT code, r²SCAN+rVV10 single point with Bader charges (12 atoms, 90 k-points): 24 s on 16 vCPUs (Intel Xeon)."]}}